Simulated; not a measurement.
{"formula": "NiSi(BO3)2", "space_group": "R-3", "property": "lattice thermal conductivity", "of": {"temperature_K": 300}, "method": {"name": "the phonons' Boltzmann equation with three-phonon, four-phonon and isotope scattering but none by spins, and wave-like tunnelling between branches, on forces from r²SCAN+U", "program": "The DFT code, phono3py 4.13 and FourPhonon 1.3, with our own scripts for the force constants", "known_error": "In our test of r²SCAN near 300 K on 44 crystals that are bonded in three dimensions, it lay typically 13% above single crystals' measured values and 50% above polycrystals', and one in ten was off by a factor of 2. None of those was a metal or a magnet, or held hydrogen."}, "notes": ["The conductivity is a mean over directions, for the perfect lattice as it is at 0 K, whether or not that survives to this temperature.", "The force constants were fitted to the forces in 142 randomly displaced supercells, with Born charges found by perturbation theory with PBEsol+U, on the crystal as relaxed in that, with a U of 6.2 eV on Ni.", "The forces are those of the ferromagnetic state that was calculated, at 0 K. Heat that the spins carry is left out, and so is their scattering of phonons. That scattering would lower the lattice's part, above all where the spins are disordered. In our test at 300 K, MnF₂, MnO and MnTe, and NiO and Fe₂O₃ with a U, came out at 0.7 to 1.4 times their measured conductivities, but Cr₂O₃ at 3.4 times.", "The strongest bonds set the cubic forces' share, which says little of a loosely held atom.", "The carriers' medians are weighted by the heat that each mode carries, and that of the free path needn't be the product of the other two. These medians follow whichever modes still carry the heat, so more scattering can raise them.", "Branches are counted from the lowest at each wavevector.", "The phonons' mesh has 1,089 wavevectors, and a listed mode's share of the heat is that of all its equivalent wavevectors together. The modes nearest Γ also stand for the longer waves that the mesh misses, so their shares, and those of the lowest frequencies, depend on the mesh.", "Tunnelling between branches is in the conductivity, and is left out of the shares of the heat and of the medians.", "The grains' walls are taken to scatter every phonon. The values by axis within one grain include tunnelling.", "The crystal is taken as perfectly ordered, and any mixing of its elements on one kind of site, as in a solid solution, would usually lower the conductivity, and greatly if their masses differ widely.", "The heat capacity and the diffusivity too are the vibrations' alone.", "Wavevectors q are in the reciprocal axes of the conventional cell.", "The remaining notes are on the crystal's structure and ground state.", "In our tests on oxides of divalent Mn or Ni, the gap in r²SCAN with a U was mostly too narrow, by up to 1.8 eV.", "r²SCAN+U can choose the wrong magnetic order, or give one to a crystal that really has none."], "caution": "The crystal's structure or ground state is in some doubt; see the notes after the results.", "values": {"conductivity_W_per_m_K": 24, "conductivity_by_axis_W_per_m_K": {"a": 26, "b": 26, "c": 19}, "isotopically_pure_conductivity_W_per_m_K": 24, "conductivity_in_100_nm_grains_W_per_m_K": 14, "conductivity_by_axis_within_one_100_nm_grain_W_per_m_K": {"a": 16, "b": 16, "c": 10}, "frequency_below_which_heat_is_carried_in_100_nm_grains_cm-1": {"50%": 161, "90%": 385}, "percent_of_heat_by_the_lowest_three_branches_in_100_nm_grains": 64, "lattice_thermal_diffusivity_mm2_per_s": 8.2, "isochoric_heat_capacity_MJ_per_m3_K": 2.88, "heat_carriers": {"median_free_path_nm": 57, "median_speed_km_per_s": 5.3, "median_lifetime_ps": 9.7, "percent_of_heat_capacity_that_carries_half_the_heat": 1.2}, "frequency_below_which_heat_is_carried_cm-1": {"50%": 128, "90%": 327}, "percent_of_heat_by_frequency_cm-1": {"0 to 100": 39, "100 to 150": 24, "150 to 200": 14, "200 to 250": 5, "250 to 300": 6, "300 to 350": 4, "350 to 400": 3, "400 to 450": 2, "over 450": 3}, "percent_of_heat_by_branch": {"1": 26, "2": 29, "3": 23, "4": 4, "5": 3, "6": 4, "7 to 30": 11}, "modes_that_carry_the_most_heat": [{"branch": 3, "at": "q = (1/11, 0, 0)", "equivalent_wavevectors": 6, "frequency_cm-1": 85, "speed_km_per_s": 11, "lifetime_ps": 23, "percent_of_heat": 5.4}, {"branch": 2, "at": "q = (1/11, 0, 0)", "equivalent_wavevectors": 6, "frequency_cm-1": 51, "speed_km_per_s": 6.6, "lifetime_ps": 50, "percent_of_heat": 4.5}, {"branch": 3, "at": "q = (0, 0, 1/3)", "equivalent_wavevectors": 2, "frequency_cm-1": 65, "speed_km_per_s": 8.0, "lifetime_ps": 79, "percent_of_heat": 4.1}, {"branch": 2, "at": "q = (1/11, 0, 1/3)", "equivalent_wavevectors": 6, "frequency_cm-1": 62, "speed_km_per_s": 5.6, "lifetime_ps": 52, "percent_of_heat": 3.1}, {"branch": 1, "at": "q = (0, 1/11, 1/3)", "equivalent_wavevectors": 6, "frequency_cm-1": 64, "speed_km_per_s": 5.6, "lifetime_ps": 47, "percent_of_heat": 2.7}, {"branch": 3, "at": "q = (0, 1/11, 1/3)", "equivalent_wavevectors": 6, "frequency_cm-1": 96, "speed_km_per_s": 8.8, "lifetime_ps": 14, "percent_of_heat": 2.1}, {"branch": 2, "at": "q = (1/11, 1/11, 1/3)", "equivalent_wavevectors": 6, "frequency_cm-1": 94, "speed_km_per_s": 6.1, "lifetime_ps": 35, "percent_of_heat": 2.0}, {"branch": 1, "at": "q = (1/11, 0, 1/3)", "equivalent_wavevectors": 6, "frequency_cm-1": 57, "speed_km_per_s": 5.6, "lifetime_ps": 32, "percent_of_heat": 1.9}], "heat_capacity_weighted_anharmonic_linewidth_percent_of_frequency": 0.76, "cubic_forces_at_classical_thermal_displacements_percent_of_harmonic": 11, "four_phonon_percent_of_heat_carrying_phonons_scattering": 3, "tunnelling_percent_of_conductivity": 1}, "structure": {"cell": {"a": 4.482, "c": 13.926}, "sites": [["Ni", "3a", 0, 0, 0], ["Si", "3b", 0, 0, 0.5], ["B", "6c", 0, 0, 0.2403], ["O", "18f", 0.0107, 0.3787, 0.9086]], "relaxed_in": "r²SCAN+U (U = 2.4 eV on Ni)", "starting_structure": "a calculated one from the Alexandria database"}, "ground_state": {"method": "r²SCAN+U", "program": "dft", "energy_above_hull_meV_per_atom": 47, "magnetic_order": "ferromagnetic", "kind_of_order_is_decided_in_this_method": false}, "notes_on_the_results": {"notes": ["The conductivity would be 3% higher without four-phonon scattering, and unchanged in the relaxation-time approximation.", "Our own correction for the longest sound waves, which phono3py's mesh samples poorly, gives 13% of the conductivity.", "By the fitted force constants, the lowest optical mode at Γ is 242 cm⁻¹, moving the atoms mostly along c, with 68% of its kinetic energy on Ni and 28% on O; and the lowest mode of the waves that double the cell, at q = (0, 0, 3/2), is 139 cm⁻¹, moving the atoms mostly perpendicular to c, with 64% of its kinetic energy on O, 22% on Si and 14% on B. A mode can be low because its atoms are heavy, so these shares needn't show which atom is held most loosely.", "A separate calculation of its harmonic spectrum, by frozen waves, found no imaginary mode at its own wavevectors.", "The remaining notes are on the crystal's structure and ground state.", "The magnetic order is undecided, since the lowest states are too close to rank with confidence.", "The gap depends on the order: in r²SCAN+U and on the same k-points, another state, with opposed spins and no net moment, has a gap that is 0.08 eV wider."]}, "run_times": {"this_property": ["Drawing of randomly displaced supercells: 1 s on 4 vCPUs (Intel Xeon).", "r²SCAN+U single point, 80 runs (spin-polarised): from 5 s (40 atoms, 12 k-points) to 15 s (50 atoms, 9 k-points) on 16 vCPUs (AMD EPYC), summing to 15 min.", "r²SCAN+U single point, 66 runs (spin-polarised): from 10 s (30 atoms, 12 k-points) to 26 s (50 atoms, 6 k-points) on 4 vCPUs (AMD EPYC), summing to 19 min.", "PBEsol+U single point, 2 runs (10 atoms, spin-polarised): 9 s (100 k-points) and 14 s (675 k-points) on 4 vCPUs (AMD EPYC).", "PBEsol+U relaxation (10 atoms, 100 k-points, spin-polarised, 4 steps): 6 s on 4 vCPUs (AMD EPYC).", "PBEsol+U single point with band energies, 2 runs (10 atoms, 675 k-points, spin-polarised): 9 s (bands at 80 k-points) and 10 s (bands at 142 k-points) on 16 vCPUs (AMD EPYC).", "PBEsol+U single point with band energies (10 atoms, 675 k-points, bands at 38 k-points, spin-polarised): 10 s on 4 vCPUs (AMD EPYC).", "PBEsol+U DFPT permittivity and Born charges with their ground state (10 atoms, 100 k-points, further k-points of its own for the field's response, spin-polarised): 13 s on 16 vCPUs (AMD EPYC).", "phono3py and FourPhonon, phonon Boltzmann transport with three-phonon scattering and randomly sampled four-phonon processes, after a fit of force constants to given forces (10 atoms, 1,089 three-phonon q-points): 4.5 min on 16 vCPUs (AMD EPYC).", "Together these used 6.6 vCPU-hours."]}}